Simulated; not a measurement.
{"formula": "SrCa4Se5", "space_group": "C2/m", "property": "electric field gradients and quadrupole couplings", "method": {"name": "r²SCAN+rVV10", "program": "dft", "known_error": "In our tests on 74 crystals, 83 quadrupole couplings of various elements lay typically 10% from the measured ones, and within 25% four times in five, though small ones can be far off."}, "notes": ["The gradients are for atoms at rest. Vzz is the tensor's principal value of largest size. A coupling is the size of eQVzz/h, for the isotope's tabulated quadrupole moment Q (Stone, IAEA, INDC(NDS)-0833, 2021). A site's number counts its element's sites in the structure's order.", "The remaining notes are on the crystal's structure and ground state.", "The gap in r²SCAN+rVV10 is typically 20 to 30% too narrow, by our tests."], "structure": {"cell": {"a": 14.016, "b": 4.225, "c": 10.356, "beta": 119.49}, "sites": [["Sr", "2a", 0, 0, 0], ["Ca", "4i", 0.2005, 0, 0.7968], ["Ca", "4i", 0.4012, 0, 0.5994], ["Se", "2c", 0, 0, 0.5], ["Se", "4i", 0.203, 0, 0.3069], ["Se", "4i", 0.3953, 0, 0.1047]], "relaxed_in": "r²SCAN+rVV10", "starting_structure": "a calculated one from the Alexandria database"}, "values": {"sites": {"Sr": {"Vzz_1e21_V_per_m2": 0.71, "asymmetry": 0.37, "isotope": "87Sr", "quadrupole_coupling_size_MHz": 5.21, "highest_NQR_line_MHz": 0.859}, "Ca1": {"Vzz_1e21_V_per_m2": 0.4, "asymmetry": 0.31, "Vzz_axis": "towards a neighbouring Se", "isotope": "43Ca", "quadrupole_coupling_size_MHz": 0.392, "highest_NQR_line_MHz": 0.083}, "Ca2": {"Vzz_1e21_V_per_m2": -0.31, "asymmetry": 0.32, "Vzz_axis": "at 14° to its shortest bond (to Se)", "isotope": "43Ca", "quadrupole_coupling_size_MHz": 0.303, "highest_NQR_line_MHz": 0.064}, "Se1": {"Vzz_1e21_V_per_m2": 0.21, "asymmetry": 0.67}, "Se2": {"Vzz_1e21_V_per_m2": -1.94, "asymmetry": 0.45}, "Se3": {"Vzz_1e21_V_per_m2": 2.09, "asymmetry": 0.41}}}, "ground_state": {"method": "r²SCAN+rVV10", "program": "dft", "energy_above_hull_meV_per_atom": 9, "magnetic_order": "none"}, "run_times": {"this_property": ["r²SCAN+rVV10 single point with electric field gradients (10 atoms, 144 k-points): 5 s on 16 vCPUs (AMD EPYC)."]}}